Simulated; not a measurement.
{"material": "amorphous Mg₅₀Si₅₀ oxide", "family": "silicate glasses and oxynitrides", "design": {"base": "Si", "second": "Mg", "second_percent": 50, "third": null, "third_percent": 0, "fourth": null, "fourth_percent": 0, "nitrogen": 0}, "nominal_atomic_percent": {"Mg": 20.0, "O": 60.0, "Si": 20.0}, "method": "The learned potential PET-MAD-S 1.6 cooled 6 melts of about 100 atoms (starting temperature 3400 to 4100 K) at 75 to 89 K/ps, with its pressure corrected to DFT's, to 45% of their starting temperature, and then to 300 K in a few ps. r²SCAN+rVV10 then relaxed each glass's atoms and volume at 0 K. Springs kept the hot anions from pairing. So fast a quench leaves more disorder than a real glass has, and the composition may really crystallise or unmix. VASP then calculated the cells in r²SCAN+rVV10 at one k-point, without spin. A cell counts as relaxed if no force is over 0.15 eV/Å. A learned potential proposes how the ions follow a strain or a field, and directions in which it slides are pinned. That can leave one cell's modulus a fifth too high. The moduli are Voigt's averages, an upper bound. Neighbours are counted within 1.32 times the cation's usual distance to its three nearest anions, and their means are over the cations. The mean bond length averages each kind of bond's median. The formation energy is from the elements' crystals and molecules, whose runs had their own cutoff and k-meshes, with no correction. The electrons' responses are plain r²SCAN's. The spectrum is of independent electrons on a finer mesh, with the empty bands raised by HSE06's shift. Tauc's line is fitted where α is 30,000 to 200,000 per cm, and no gap is given where it ends well below the cells' lowest transitions. The index is at 633 nm, from ε∞ in a finite field, with that spectrum's dispersion.", "check_against_measurements": {"summary": "Against measurements on dense films and bulk glasses of oxides and oxynitrides, this method's mean error, and its root-mean-square error in a change, were: density 1% low and 5% (45 cases); Young's modulus 18% low and 21% (29 cases); index 1% high and 3% (34 cases); dielectric constant κ 3% low and 37% (76 cases); Tauc gap 13% low and 23% (31 cases, and 1 with no value). Over amorphous materials of all sorts, they were 1% high and 2% for 50 bond lengths, and 1% high and 13% for 53 coordination numbers. No formation energy or thermal conductivity was compared.", "properties": {"density": {"bar": "met", "least_change_taken_as_resolved": "12%"}, "Young's modulus": {"bar": "missed, with an error in a change of 21% (23% among films), against a bar of 11% and 64% for predicting no change", "least_change_taken_as_resolved": "26%"}, "refractive index": {"bar": "missed, with an error in a change of 4.1% among films, against a bar of 3.5% and 19% for predicting no change", "least_change_taken_as_resolved": "7%"}, "dielectric constant κ": {"bar": "missed, with an error in a change of 37% (45% among films), against a bar of 15% and 90% for predicting no change", "least_change_taken_as_resolved": "57%"}, "Tauc gap": {"bar": "missed, with an error in a change of 23%, against a bar of 9% and 39% for predicting no change", "least_change_taken_as_resolved": "26%"}, "mean bond length": {"bar": "missed, with an error in a change of 2.7% among films, against a bar of 2% and 22% for predicting no change", "least_change_taken_as_resolved": "4%"}, "mean coordination number": {"bar": "missed, with an error in a change of 13% (15% among films), against a bar of 10% and 69% for predicting no change", "least_change_taken_as_resolved": "17%"}}}, "density_g_per_cm3": {"mean": 2.738, "standard_error": 0.021, "cells": 6}, "youngs_modulus_gpa": {"mean": 90.13, "standard_error": 3.978, "cells": 6}, "refractive_index": {"mean": 1.576, "standard_error": 0.004, "cells": 4}, "static_dielectric_constant": {"mean": 6.893, "standard_error": 0.058, "cells": 4}, "tauc_gap_ev": {"mean": 5.839, "standard_error": 0.066, "cells": 4}, "mean_coordination": {"mean": 4.4, "standard_error": 0.022, "cells": 6}, "mean_bond_length_angstrom": {"mean": 1.846, "standard_error": 0.003, "cells": 6}, "formation_energy_ev_per_atom": {"mean": -2.981, "standard_error": 0.004, "cells": 6}, "reuss_lower_bound_on_youngs_modulus_gpa": 81.043, "neighbours": {"Mg": {"O": {"number": 4.8, "median_distance_angstrom": 2.029}}, "O": {"Mg": {"number": 1.6, "median_distance_angstrom": 2.029}, "Si": {"number": 1.333, "median_distance_angstrom": 1.627}}, "Si": {"O": {"number": 4.0, "median_distance_angstrom": 1.627}}}, "spectrum": {"note": "Near and below the gap it includes the defect states that so fast a quench leaves.", "photon_energy_ev": [4.8, 5.3, 5.8, 6.3, 6.8, 7.3, 7.8, 8.3, 8.8], "epsilon_2": [0.002, 0.004, 0.025, 0.058, 0.156, 0.262, 0.439, 0.655, 0.817]}, "notes_on_the_results": {"remarks": ["HSE06's highest filled and lowest empty levels at Γ, which may be a defect's, lie 4.78, 5.73, 5.42, 5.60 eV apart in the cells. It puts the six levels on each side of the gap 1.14 eV further apart, on average, than r²SCAN does.", "Tauc's line is fitted to the cells' mean r²SCAN spectrum of independent electrons, raised by that much, where α is 30,000 to 200,000 cm⁻¹. α first reaches 10,000 cm⁻¹ at 6.30 eV and 100,000 cm⁻¹ at 7.85 eV.", "The cells' own indices are 1.580, 1.569, 1.585, 1.572, and those cells' mean density is 2.709 g/cm³."]}, "run_times": ["melt and quench on the learned potential PET-MAD-S 1.6, 6 runs (100 atoms): 4,687 to 4,947 s each on 4 vCPUs (AMD EPYC).", "r²SCAN+rVV10 relaxation in VASP, 6 runs (100 atoms): 198 to 355 s each on 16 vCPUs (AMD EPYC, Intel Xeon).", "r²SCAN response to a field in VASP, 4 runs (100 atoms): 458 to 1,205 s each on 16 vCPUs (AMD EPYC, Intel Xeon).", "r²SCAN+rVV10 force constants in VASP, 4 runs (100 atoms): 346 to 596 s each on 16 vCPUs (AMD EPYC, Intel Xeon).", "r²SCAN+rVV10 elastic constants in VASP, 6 runs (100 atoms): 401 to 882 s each on 16 vCPUs (AMD EPYC, Intel Xeon).", "HSE06 levels in VASP, 4 runs (100 atoms): 88 to 197 s each on 16 vCPUs (AMD EPYC, Intel Xeon).", "r²SCAN optical spectrum in VASP, 4 runs (100 atoms): 349 to 568 s each on 16 vCPUs (AMD EPYC, Intel Xeon)."]}